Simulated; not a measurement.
{"property": "adsorption energy beyond DFT", "adsorbate": "MeOH", "adsorbate_name": "methanol", "adsorbate_formula": "CH4O", "surface": "bare TiN(100)", "series": ["Adsorption of water and the alcohols, ROH, on bare TiN(100), changing the group R", "Adsorption of MeOH on the bare (100) faces of cubic nitrides and carbides, changing the compound", "Adsorption of MeOH on the metals, nitrides and oxides that meet in selective deposition, changing the surface"], "definition": "The energy of the slab with one adsorbate, less those of the relaxed clean slab and the free adsorbate, so that a negative one means binding. It has no zero-point, thermal or spin–orbit term.", "slab": "The slab was cut from the bulk crystal, with 4 atomic layers. The lowest 2 are held at the bulk's places. Its cell has 52 Ti and 52 N, and one adsorbate on one side, which is 0.86 per nm².", "structures": "A value beyond DFT is from single points on r²SCAN+rVV10's lattice and structures, and not at its own minimum. The structure with the adsorbate is the lowest found in which it stays whole, from poses that learned potentials proposed. Its O is bonded to 1 Ti of the surface.", "methods": {"RPA": "Exact exchange and the RPA's correlation on PBEsol's orbitals, with PAW, cutoffs of 570 eV for the orbitals and 200 eV for the response, and the DFT code's own corrections for that cutoff and for the mesh. It takes the whole slab, without spin, in a cell 24 Å high, with a shifted 2×2 mesh, and the free adsorbate in a box. The slab has Fermi–Dirac smearing of 0.1 eV.", "the functionals": "Plane-wave PAW DFT, with a dipole correction and Gaussian smearing of 0.2 eV, extrapolated to none. r²SCAN+rVV10 relaxed the slabs at a cutoff of 570 eV with a shifted 2×2 mesh, and their energies are single points with a Γ-centred 3×3 mesh. rev-vdW-DF2, vdW-DF2 and RPBE each relaxed the lowest structure and its references again, with no search of its own (so a looser form may be lower in it) and with the slab scaled to its own lattice, at 510 eV (570 for vdW-DF2). The free adsorbate is in a box, at Γ with 0.01 eV of smearing. The DFT code's cutoffs are the middle of a smooth edge, and its single points have its search for lower electronic states. The slab's runs have no spin."}, "known_errors": {"beyond DFT": "This sort of face and adsorbate is unchecked against measurements. In tests of convergence alone, a finer mesh or a higher response cutoff moved the RPA by 0.01 eV (1%) on average.", "the functionals": "Against 5 measured energies of small molecules on RuO₂, IrO₂ and TiN, r²SCAN+rVV10 failed our check. It missed them by 0.47 eV on average (41% of their mean), mostly binding too strongly. The other methods' errors in the energies were 31% in rev-vdW-DF2, 17% in vdW-DF2 and 36% in RPBE. Against the RPA on its own structures, on Cu, Ru, Mo and TiN, r²SCAN+rVV10 bound molecules more strongly by 0.42 eV on average (44%, in 38 cases), and atoms and radicals by 0.45 eV (12%, in 17). rev-vdW-DF2 did so by 21% and 13%. In 70 random cases, two searches that were at least as thorough as this one differed by over 0.05 eV in five (by up to 1.2 eV, or about 50%), and in a sixth only one of them found a minimum with the molecule whole. So a lower structure is missed in a few per cent or more. In 25 cases, 1.3 to 2 times the area moved the energy by 0.02 eV on average (1%), and 0.19 at most. On ten metallic faces two more held layers moved CO's and O's energies by 0.06 eV on average (2%), and by 0.13 at most. "}, "doubts": ["Some of these results are doubtful; see the notes after them."], "adsorption_energy_eV": {"RPA": -0.69, "r²SCAN+rVV10": -0.84, "rev-vdW-DF2": -0.73, "vdW-DF2": -0.69, "RPBE": -0.21}, "agreement": "All the methods agree on the sign.", "structure": {"about": "In Å, from the slab's nearest atom, with z along the outward normal.", "cell_ang": [[10.77, 0.0, 0.0], [0.0, 10.77, 0.0], [0.0, 0.0, 23.0]], "adsorbate": ["C 0.73 -0.76 3.08", "O -0.18 -0.03 2.25", "H 0.43 -0.68 4.12", "H 0.77 -1.81 2.77", "H 1.71 -0.31 2.94", "H -1.07 -0.40 2.31"], "nearest_atoms_of_the_slab": ["Ti 0.00 0.00 0.00", "N -2.10 -0.43 0.10", "N 0.40 -2.09 0.07", "N 2.06 0.41 0.09", "N -0.43 2.08 0.06", "Ti -1.68 -2.50 -0.08", "Ti 2.48 -1.67 -0.07", "Ti -2.50 1.65 -0.07", "Ti 0.81 -4.16 -0.07", "Ti 1.64 2.48 -0.07"]}, "notes_on_the_results": {"doubts": ["In r²SCAN+rVV10, the DFT code gave the warning density_in_vacuum for the slab with the adsorbate.", "In rev-vdW-DF2, the DFT code gave the warning density_in_vacuum for the slab with the adsorbate.", "In vdW-DF2, the DFT code gave the warning density_in_vacuum for the slab with the adsorbate.", "In RPBE, the DFT code gave the warning density_in_vacuum for the slab with the adsorbate."]}, "run_times": ["the RPA on PBEsol's orbitals, in the DFT code, 2 runs (104 to 110 atoms): 251 to 254 s each on one H200.", "the RPA on PBEsol's orbitals, for the free adsorbate, in the DFT code (6 atoms): 19 s on one H100."]}